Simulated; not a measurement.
{"formula": "LuVO4", "space_group": "I4_1/a", "property": "relaxed structure and formation energy", "method": {"name": "r²SCAN", "program": "dft", "known_error": "On oxides and halides in our tests, it missed measured formation enthalpies by 0.07 eV per atom and volumes by 1% on average. Its competing phases and elements may have used one too. Put on one zero, their energies agreed within 0.13 meV per atom in nine of ten, but about one magnetic run in fifty ended in another state."}, "notes": ["A learned potential took the relaxation's first steps, and DFT finished it. No distortion of lower symmetry was looked for, except any that an order of spins or orbitals brings, so the crystal may be unstable against one.", "The hull is built from a list of measured and predicted phases of these elements, in the same method. Most of those were relaxed by a learned potential and then loosely by DFT, which in a few left the potential's cell as it was.", "In our tests the cohesive energies of 22 transition metals missed by 0.4 eV per atom on average, and a compound carries its elements' errors in proportion.", "The formation energy is relative to hcp Lu (ferromagnetic in r²SCAN, unlike the real metal; the moments lower that metal by about 25 meV per Lu atom), bcc V and O₂ molecules.", "A real form can lie above another if it is made at high pressure or temperature. DFT can also misrank two forms, as r²SCAN puts rutile above anatase, and hcp Co above bcc.", "In our tests on thirteen oxides of pentavalent V, the gap in r²SCAN was from 13% narrower than the measured one to 30% wider, and more often wider."], "structure": {"origin_choice": 2, "cell": {"a": 4.97, "c": 10.992}, "sites": [["Lu", "4a", 0, 0.25, 0.125], ["V", "4b", 0, 0.25, 0.625], ["O", "16f", 0.1502, 0.006, 0.2938]], "relaxed_in": "r²SCAN", "before_relaxation": {"source": "a calculated one from the Materials Project", "space_group": "I4_1/a", "origin_choice": 2, "cell": {"a": 4.938, "c": 10.878}, "sites": [["Lu", "4a", 0, 0.25, 0.125], ["V", "4b", 0, 0.25, 0.625], ["O", "16f", 0.1532, 0.0086, 0.2932]]}}, "values": {"formation_energy_eV_per_atom": -3.227, "energy_above_hull_meV_per_atom": 21, "cohesive_energy_eV_per_atom": 6.62, "band_gap_eV": 2.94, "gap_is_direct": true, "least_direct_gap_eV": 2.94, "density_g_per_cm3": 7.09, "volume_Å3_per_atom": 11.31, "magnetic_order": "none", "dimensions_of_bonding": 3, "is_polar": false, "nearest_neighbours_Å": {"V–O": 1.72, "Lu–O": 2.3}, "neighbours": {"Lu": "8 O (4 at 2.30 and 4 at 2.34 Å) [LuO₈ triangular dodecahedron]", "V": "4 O at 1.72 Å [VO₄ tetrahedron, angles 106 to 118°]", "O": "1 V at 1.72 Å and 2 Lu at 2.30 and 2.34 Å"}, "shortest_distances_of_other_pairs_Å": {"Lu–V": 3.51, "Lu–Lu": 3.7, "V–V": 3.7}, "lowest_mixture_of_other_formulas": [{"formula": "V2O5", "space_group": "P4/n", "share_of_atoms": 0.583, "formation_energy_eV_per_atom": -2.478, "structure_is_from": "our own calculations"}, {"formula": "Lu2O3", "space_group": "Ia-3", "share_of_atoms": 0.417, "formation_energy_eV_per_atom": -3.86, "structure_is_from": "the Materials Project"}], "energy_above_that_mixture_meV_per_atom": -174}, "measured": ["Measured on LuVO4 (I41/amd): band gap 3.76 eV (optical absorption).", "Measured on LuVO4 (I41/amd): band gap 3.8 eV (single crystal).", "Measured on LuVO4 (I41/amd): band gap 3.87 eV (luminescence excitation spectra).", "Measured on LuVO4 (I41/amd): band gap 3.79 eV (normal-incidence reflectance maximum).", "Measured on LuVO4 (zircon type, I41/amd): density 6.23 g/cm³.", "Measured on LuVO4 (zircon-type, I41/amd): density 6.266 g/cm³ (single crystal, 296 K, X-ray density, single-crystal X-ray diffraction).", "Measured on LuVO4 (I41/amd): optical gap 3.76 eV (at an unstated temperature, by optical absorption, on a single crystal).", "Measured on LuVO4 (I41/amd): volume 12.80 Å³/atom (298 K, diffraction)."], "notes_on_the_results": {"notes": ["Through its 8 O, Lu shares edges with 4 Lu, and corners with 8 V. Through its 4 O, V shares corners with 8 Lu.", "The crystal lies 21 meV per atom above another structure of this formula, a measured one (COD 9013518) in space group I4_1/amd. That structure has a formation energy of −3.248 eV per atom and 12.7 Å³ per atom, and is listed with 12 atoms in its primitive cell. On its own mesh of k-points, that structure's gap is 3.3 eV in r²SCAN.", "The V₂O₅ in the mixture lies 12 meV per atom below a measured form, which is in space group Pmmn (COD 2020756).", "The relaxed crystal is itself among the listed phases, one from the Materials Project, and the Materials Project or the COD lists a sample in its space group.", "No moments survive from a start with parallel spins.", "The band gap is direct, at Γ."]}, "run_times": {"relaxation_and_ground_state": ["r²SCAN single point, 2 runs (12 atoms): 8 s (288 k-points) and 9 s (75 k-points, spin-polarised) on 4 vCPUs.", "r²SCAN relaxation (12 atoms, 75 k-points, 6 steps): 7 s on 4 vCPUs (AMD EPYC).", "r²SCAN single point with band energies, 2 runs (12 atoms, 75 k-points): 4 s (bands at 3 k-points) and 7 s (bands at 80 k-points) on 4 vCPUs (AMD EPYC).", "Together these used 2.3 vCPU-minutes."]}}